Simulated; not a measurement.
{"reaction": "ZrCp2(OiPr)2 → ZrCp2H(OiPr) + Me2CO", "what": "β-Hydride elimination from OiPr in bis(cyclopentadienyl)diisopropoxozirconium, in the gas", "ligands": {"Cp": "cyclopentadienyl", "OiPr": "isopropoxo"}, "about": "Each species is calculated as one uncharged molecule in vacuum, in its lowest form found, whatever its form in a real solid, liquid or vapour. Molecules are chosen to fill series, and some have never been made.", "series": ["β-Hydride elimination from OiPr in MCp2(OiPr)2, in the gas", "β-Hydride elimination from X in ZrCp2X2, in the gas"], "method": {"program": "The DFT code, in Gaussian basis sets, with all electrons and scalar relativity (X2C).", "structures": "Shapes, conformers and spins were searched with the learned potential OrbMol-v2. The lowest few of each spin were then relaxed in PBE0-D3(BJ), which also gave the harmonic vibrations. That used x2c-TZVPPall on C and H, and the energies' basis on other atoms.", "energies": "Single points on those structures, each with a search for lower electronic states, in x2c-TZVPPall (quadruple zeta from K on) with added diffuse functions, and with no counterpoise correction. Open shells are unrestricted, and so is a singlet where that lowers it. Each species has the spin that is lowest in ωB97M-V, which is the main method. ωB97M(2) is a double hybrid.", "thermal_terms": "An ideal gas at 1 bar, of rigid rotors with PBE0-D3(BJ)'s unscaled harmonic vibrations. The entropy of modes under about 100 cm⁻¹ is damped by Grimme's formula. Only one conformer counts, so entropies and free energies of floppy molecules are rough. All the methods share these terms, and the spin–orbit shift.", "charges_and_bond_orders": "Intrinsic charges and spin populations come from the DFT code's own form of intrinsic atomic orbitals, and bond orders are Wiberg–Mayer indices in similar orbitals.", "spin_orbit_coupling": "Its shift is that of self-consistent two-component PBE0, in a triple-zeta basis with spin–orbit core potentials on heavy atoms. A light degenerate radical has its first-order lowering instead, and a free F, Cl or Br atom has its hydride's shift plus that lowering (an atom's from the DFT code's built-in PBE atom)."}, "check_against_measurements": "This kind of step is unchecked, as the check had no such case. On 16 measured enthalpies of reductive elimination (of H2, CH4, SiH4 or a halogen, mostly from groups 13 and 14), ωB97M-V is off by a mean of 11 kJ/mol (3.7%), and passes the marks that were set beforehand.", "check_of_the_search": "Of 139 random reactions that were searched again, with 2.5 times the effort and other random starts, 0 of 263 species and 2 of 32 saddles came out over 4 kJ/mol lower. The largest fall in a barrier was 41 kJ/mol (13%). The reaction enthalpies moved by a mean of 0.1 kJ/mol (0.04%). That leaves out 1 whose repeat hadn't ended.", "products_less_reactants": {"enthalpy_at_298_K_kJ_per_mol": {"ωB97M-V": 177.0, "PBE0-D3(BJ)": 176.1, "r²SCAN-D4": 179.4, "ωB97M(2)": 179.1}, "agreement": "The 4 values agree on its sign. They span 3 kJ/mol, or 2% of ωB97M-V's.", "its_parts_kJ_per_mol": {"ωB97M-V electronic energy": 194.7, "spin–orbit shift": 0.0, "PBE0-D3(BJ) zero-point energy": -18.6, "heating to 298 K": 0.8}, "PBE0-D3(BJ)_entropy_at_298_K_J_per_mol_K": 197, "ωB97M-V_Gibbs_energy_at_1_bar_kJ_per_mol": {"298 K": 118, "500 K": 77, "700 K": 36}, "D3(BJ)_dispersion's_part_of_PBE0's_value_kJ_per_mol": 20.6}, "barrier": {"path": "One step, in the reactant's spin, in which a hydrogen moves from the ligand's β carbon to the centre, through a four-membered ring. No other mechanism was searched, and one may be faster.", "search": "It's the lowest found in 48 tries with the learned potential OrbMol-v2, refined in PBE0-D3(BJ). It was followed downhill to both sides in PBE0-D3(BJ) too.", "check_against_measurements": "This reaction counts as unchecked, as the check had too few cases like it. A check on 9 measured activation energies (of β-hydride elimination from alkyls of B, Al and Ga, and of the decay of SiH4, Si2H6 and GeH4) missed its marks, as only 5 gave a saddle in PBE0. With ωB97M-V added for such saddles, 9 of the same cases give one, and ωB97M-V is off by a mean of 10 kJ/mol (6.3%), and most on Si2H6, whose saddle lies under its products. Its changes between like molecules are 83% off, and too few are clear for a verdict.", "from_the_separate_reactants_to_the_saddle_without_tunnelling": {"enthalpy_at_298_K_kJ_per_mol": {"ωB97M-V": 199.5, "PBE0-D3(BJ)": 196.6, "r²SCAN-D4": 192.7, "ωB97M(2)": 201.7}, "agreement": "The 4 values agree on its sign. They span 9 kJ/mol, or 5% of ωB97M-V's.", "its_parts_kJ_per_mol": {"ωB97M-V electronic energy": 214.2, "spin–orbit shift": 0.0, "PBE0-D3(BJ) zero-point energy": -13.1, "heating to 298 K": -1.5}, "PBE0-D3(BJ)_entropy_at_298_K_J_per_mol_K": -10, "ωB97M-V_Gibbs_energy_at_1_bar_kJ_per_mol": {"298 K": 202, "500 K": 203, "700 K": 203}, "D3(BJ)_dispersion's_part_of_PBE0's_value_kJ_per_mol": -7.5}, "saddle_in_PBE0-D3(BJ)": {"imaginary_wavenumber_cm⁻¹": 216, "breaking": [{"bond": "C–H", "length_Å": 1.836, "order": 0.18}, {"bond": "Zr–O", "length_Å": 2.762, "order": 0.16}], "forming": [{"bond": "Zr–H", "length_Å": 1.897, "order": 0.57}], "moving_hydrogen's_intrinsic_charge_e": -0.24, "centre's_intrinsic_charge_e": 1.29, "atoms_Å": "Zr 0.000 0.000 0.000; C 0.797 2.098 -1.173; C -0.604 2.191 -1.116; C -1.145 1.178 -1.940; C -0.071 0.465 -2.507; C 1.129 1.028 -2.028; H 1.498 2.699 -0.617; H -1.169 2.916 -0.550; H -2.192 0.979 -2.105; H -0.158 -0.366 -3.187; H 2.128 0.683 -2.244; C -2.107 -0.961 1.040; C -1.079 -1.167 1.994; C -0.646 0.086 2.446; C -1.385 1.079 1.764; C -2.309 0.424 0.917; H -2.654 -1.730 0.519; H -0.660 -2.117 2.279; H 0.147 0.263 3.155; H -1.289 2.144 1.902; H -3.030 0.906 0.276; C -0.576 -3.888 -0.563; C 0.554 -2.891 -0.563; C 1.351 -2.805 -1.843; O 1.050 -2.505 0.501; H -1.183 -3.822 -1.465; H -0.129 -4.888 -0.521; H -1.198 -3.759 0.320; H -0.567 -1.506 -1.004; H 1.968 -3.709 -1.900; H 2.018 -1.945 -1.820; H 0.716 -2.770 -2.726; C 3.049 0.980 2.616; C 2.665 -0.207 1.748; C 3.889 -0.877 1.150; O 1.823 0.222 0.721; H 3.684 0.670 3.449; H 2.161 1.469 3.022; H 3.595 1.716 2.020; H 2.146 -0.950 2.370; H 4.569 -1.221 1.933; H 3.581 -1.734 0.552; H 4.426 -0.172 0.511"}}, "rates": {"method": "Transition-state theory for this one path, with no tunnelling or recrossing. It's capped where the step or its reverse would outrun the collisions of hard spheres 5 Å across. It's the forward rate alone, in the high-pressure limit, so a small molecule at a reactor's pressure can be far slower, and a surface far faster. The rates aren't checked against measurements, and an error of 10 kJ/mol changes one 8-fold at 300 °C. The methods share their entropies, whose error can be tenfold too, and isn't in the spread.", "200 °C": {"log10_of_the_rate_per_s": {"ωB97M-V": -9.4, "PBE0-D3(BJ)": -9.1, "r²SCAN-D4": -8.7, "ωB97M(2)": -9.6}, "spread_across_methods_in_powers_of_ten": 1.0, "in_ωB97M-V": {"set_by": "the saddle", "ΔH_kJ_per_mol": 199, "log10_of_the_prefactor_of_exp(−ΔH/RT)_per_s": 12.6}}, "300 °C": {"log10_of_the_rate_per_s": {"ωB97M-V": -5.4, "PBE0-D3(BJ)": -5.2, "r²SCAN-D4": -4.8, "ωB97M(2)": -5.6}, "spread_across_methods_in_powers_of_ten": 0.8, "in_ωB97M-V": {"set_by": "the saddle", "ΔH_kJ_per_mol": 199, "log10_of_the_prefactor_of_exp(−ΔH/RT)_per_s": 12.7}}, "400 °C": {"log10_of_the_rate_per_s": {"ωB97M-V": -2.6, "PBE0-D3(BJ)": -2.4, "r²SCAN-D4": -2.1, "ωB97M(2)": -2.8}, "spread_across_methods_in_powers_of_ten": 0.7, "in_ωB97M-V": {"set_by": "the saddle", "ΔH_kJ_per_mol": 199, "log10_of_the_prefactor_of_exp(−ΔH/RT)_per_s": 12.8}}}, "species": [{"species": "ZrCp2(OiPr)2", "name": "bis(cyclopentadienyl)diisopropoxozirconium", "formula": "C16H24O2Zr", "spin": "singlet", "starts_relaxed": {"by the learned potential": 48, "by DFT, until clearly higher": 2}, "in_PBE0-D3(BJ)": {"bonds_to_the_centre": [{"ligand": "Cp", "count": 2, "binds": "by 5 of its 5 possible donor atoms", "distances_Å": {"Zr–C": [2.542, 2.559, 2.562, 2.566, 2.567]}, "sum_of_those_bonds'_orders": 1.09, "ligand's_intrinsic_charge_e": -0.34}, {"ligand": "OiPr", "count": 2, "distances_Å": {"Zr–O": 1.955}, "bond_order": 0.93, "relaxed_force_constant_N_per_m": 256, "ligand's_intrinsic_charge_e": -0.39}], "angles_degrees": {"Cp–Zr–Cp": [128], "Cp–Zr–O": [106], "O–Zr–O": [101]}, "centre's_charge_e": {"intrinsic": 1.45, "Bader": 2.36}, "dipole_moment_D": 0.47, "highest_filled_level_eV": -6.33, "orbital_gap_eV": 6.06, "zero_point_energy_kJ_per_mol": 957.0, "entropy_at_298_K_J_per_mol_K": 629, "strongest_harmonic_infrared_bands_[cm⁻¹,km/mol]": [[812, 393], [1038, 191], [1045, 147], [1197, 299], [1214, 284]], "atoms_Å": "Zr 0.000 0.000 0.000; C 2.117 -1.366 0.337; C 1.747 -1.570 -1.016; C 1.896 -0.350 -1.693; C 2.367 0.610 -0.767; C 2.523 -0.026 0.475; H 2.118 -2.113 1.116; H 1.405 -2.497 -1.447; H 1.664 -0.169 -2.732; H 2.559 1.651 -0.975; H 2.821 0.451 1.395; C -2.385 -0.526 0.779; C -2.362 -0.812 -0.595; C -1.489 -1.896 -0.804; C -1.000 -2.308 0.460; C -1.548 -1.460 1.434; H -2.933 0.275 1.251; H -2.861 -0.247 -1.366; H -1.257 -2.349 -1.755; H -0.321 -3.126 0.642; H -1.345 -1.494 2.494; C -1.148 2.943 2.403; C -0.527 1.603 2.754; C 0.469 1.722 3.893; O 0.102 1.065 1.636; H -1.680 3.367 3.257; H -1.850 2.832 1.574; H -0.371 3.645 2.093; H -1.335 0.924 3.074; H 1.278 2.400 3.613; H -0.009 2.108 4.796; H 0.903 0.747 4.122; C -0.136 3.688 -1.459; C -0.240 2.361 -2.190; C -1.268 2.407 -3.306; O -0.569 1.351 -1.292; H 0.600 3.623 -0.656; H -1.100 3.945 -1.014; H 0.158 4.490 -2.140; H 0.743 2.139 -2.639; H -2.254 2.640 -2.896; H -1.012 3.169 -4.046; H -1.326 1.441 -3.810"}}, {"species": "ZrCp2H(OiPr)", "name": "bis(cyclopentadienyl)hydrido(isopropoxo)zirconium", "formula": "C13H18OZr", "spin": "singlet", "starts_relaxed": {"by the learned potential": 32, "by DFT, until clearly higher": 2}, "in_PBE0-D3(BJ)": {"bonds_to_the_centre": [{"ligand": "Cp", "count": 1, "binds": "by 5 of its 5 possible donor atoms", "distances_Å": {"Zr–C": [2.519, 2.525, 2.526, 2.536, 2.541]}, "sum_of_those_bonds'_orders": 1.16, "ligand's_intrinsic_charge_e": -0.3}, {"ligand": "Cp", "count": 1, "binds": "by 5 of its 5 possible donor atoms", "distances_Å": {"Zr–C": [2.513, 2.532, 2.536, 2.538, 2.541]}, "sum_of_those_bonds'_orders": 1.16, "ligand's_intrinsic_charge_e": -0.31}, {"ligand": "H", "count": 1, "distances_Å": {"Zr–H": 1.841}, "bond_order": 0.82, "relaxed_force_constant_N_per_m": 155, "ligand's_intrinsic_charge_e": -0.25}, {"ligand": "OiPr", "count": 1, "distances_Å": {"Zr–O": 1.926}, "bond_order": 1.03, "relaxed_force_constant_N_per_m": 348, "ligand's_intrinsic_charge_e": -0.33}], "angles_degrees": {"Cp–Zr–Cp": [131], "Cp–Zr–H": [98, 99], "Cp–Zr–O": [111], "H–Zr–O": [99]}, "centre's_charge_e": {"intrinsic": 1.19, "Bader": 2.16}, "dipole_moment_D": 1.66, "highest_filled_level_eV": -6.38, "orbital_gap_eV": 5.69, "zero_point_energy_kJ_per_mol": 718.9, "entropy_at_298_K_J_per_mol_K": 530, "strongest_harmonic_infrared_bands_[cm⁻¹,km/mol]": [[814, 316], [1050, 134], [1217, 439], [1643, 194], [3124, 66]], "atoms_Å": "Zr 0.000 0.000 0.000; C 0.778 -2.100 -1.152; C 1.494 -1.045 -1.747; C 2.361 -0.499 -0.778; C 2.185 -1.227 0.418; C 1.204 -2.213 0.189; H 0.025 -2.707 -1.632; H 1.369 -0.684 -2.756; H 3.045 0.320 -0.926; H 2.707 -1.051 1.345; H 0.853 -2.939 0.906; C 0.029 -0.041 2.537; C -0.256 1.288 2.175; C -1.525 1.305 1.550; C -2.019 -0.009 1.529; C -1.051 -0.851 2.118; H 0.922 -0.384 3.035; H 0.374 2.145 2.348; H -2.010 2.172 1.130; H -2.956 -0.327 1.098; H -1.144 -1.916 2.267; H 0.967 1.563 -0.106; C -3.545 0.726 -1.913; C -2.171 0.401 -2.469; C -2.178 -0.885 -3.276; O -1.239 0.317 -1.439; H -3.509 1.639 -1.317; H -3.897 -0.089 -1.276; H -4.269 0.868 -2.718; H -1.861 1.223 -3.129; H -2.484 -1.722 -2.643; H -2.874 -0.816 -4.115; H -1.184 -1.097 -3.671"}}, {"species": "Me2CO", "name": "acetone", "formula": "C3H6O", "smiles": "CC(C)=O", "spin": "singlet"}], "run_times": ["search over shapes, conformers and spins, with the learned potential OrbMol-v2, 3 runs (10 to 43 atoms): 17 to 1,332 s each on 4 vCPUs (AMD EPYC, Intel Xeon).", "PBE0-D3(BJ) relaxations and vibrations, in the DFT code, 2 runs (33 to 43 atoms): 793 to 1,277 s each on 16 vCPUs (AMD EPYC).", "single points in four functionals, with PBE0's charges and bond orders, in the DFT code, 3 runs (33 to 43 atoms): 352 to 537 s each on 16 vCPUs (AMD EPYC).", "PBE0-D3(BJ) relaxations and vibrations, in the DFT code (10 atoms): 15 s on 4 vCPUs (AMD EPYC).", "single points in four functionals, with PBE0's charges and bond orders, in the DFT code (10 atoms): 29 s on 4 vCPUs (AMD EPYC).", "PBE0 single points without and with spin–orbit coupling, in the DFT code, 3 runs (33 to 43 atoms): 41 to 58 s each on 16 vCPUs (AMD EPYC).", "PBE0 single points without and with spin–orbit coupling, in the DFT code (10 atoms): 5 s on 4 vCPUs (AMD EPYC).", "search for the saddle point, with the learned potential OrbMol-v2 (43 atoms): 3,961 s on 4 vCPUs (AMD EPYC).", "PBE0-D3(BJ) saddle search and vibrations, in the DFT code (43 atoms): 2,693 s on 16 vCPUs (AMD EPYC)."]}